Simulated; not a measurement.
{"formula": "Ge64O", "space_group": "P-43m", "property": "band gap", "method": {"name": "HSE06, without phonons or spin–orbit coupling", "program": "dft", "known_error": "In our tests HSE06 closed several narrow gaps, of up to 0.3 eV, and an optical one of 0.75 eV. A zero can also be false where the real crystal has a lower symmetry."}, "notes": ["The calculation keeps the crystal's symmetry, so it could miss a gap that needs orbitals or charges to order, or atoms to pair."], "values": {"band_gap_eV": 0.0}, "structure": {"cell": {"a": 11.371}, "sites": [["Ge", "4e", 0.1096, 0.1096, 0.1096], ["Ge", "4e", 0.2438, 0.2438, 0.2438], ["Ge", "4e", 0.6252, 0.6252, 0.6252], ["Ge", "4e", 0.7506, 0.7506, 0.7506], ["Ge", "6f", 0.2595, 0, 0], ["Ge", "6g", 0.2497, 0.5, 0.5], ["Ge", "12h", 0.2527, 0.5, 0], ["Ge", "12i", 0.1261, 0.1261, 0.6213], ["Ge", "12i", 0.3731, 0.3731, 0.1267], ["O", "1a", 0, 0, 0]], "relaxed_in": "r²SCAN", "starting_structure": "a calculated one from the Open Quantum Materials Database"}, "ground_state": {"method": "r²SCAN", "program": "dft", "energy_above_hull_meV_per_atom": 58, "band_gap_eV": 0.0, "magnetic_order": "none"}, "run_times": {"this_property": ["HSE06 single point with band energies (65 atoms, 4 k-points, bands at 3 k-points): 1.7 min on 32 vCPUs (AMD EPYC)."]}}